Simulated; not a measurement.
{"property": "binding energies and charge levels of a defect pair", "host": "anatase TiO₂", "formula": "TiO2", "space_group": "I4_1/amd", "defect": "F on a site of O next to Y on a site of Ti", "symbol": "F_O–Y_Ti", "method": "The defects' values and the gaps are calculated by DFT, and not measured. The main ones are the hybrid HSE06's, with r²SCAN's beside them where those were obtained. The program is the DFT code, a plane-wave PAW code, at 420 eV, with one mean-value k-point in each supercell. In every functional the cell is held at r²SCAN's lattice, and the host's sites and the distances between them are r²SCAN's. At each charge r²SCAN relaxed many starts in the small cell (sites, bonds made or broken, spins and random moves), and the best of those in the main cell. HSE06 then relaxed the best few at the charges that might be stable, with further starts where a carrier might settle on one atom. Charged cells have Kumagai and Oba's correction (Phys. Rev. B 89, 195205), by our own code, with the static permittivity. Band edges are the perfect crystal's in the same functional, a hybrid's from a coarse mesh plus r²SCAN's change to a fine one, and they aren't shifted to the measured gap. As a check of the size, r²SCAN's lowest structures were relaxed again in the large cell. There is no spin–orbit coupling, dispersion term or vibrational energy. Each run's spin is collinear and fixed. Open shells with no net spin were tried only on dangling bonds in a covalent crystal, or where some moments had turned over by themselves. Holes on separate anions were mostly tried only with parallel spins, so their net spin is undecided.", "known_error": "Against 60 measured levels of pairs, most of them in Si and none a deep one in an oxide, this method's HSE06 missed by 0.09 eV on average and by at most 0.42, so close levels or spins may be in the wrong order, and 14 of the 60 came out metastable or at or beyond a band's edge. Against 18 measured binding energies HSE06 missed by 0.21 eV on average and by at most 0.74, nearly always binding too strongly. Other functionals' values weren't checked against measurements. Levels in wide-gap oxides and nitrides are probably less sure, since they move with the share of exact exchange. The large cell moved about 95% of r²SCAN's levels and bindings by 0.09 eV or less, though it tends to move a layered host's further. Searching 61 defects again, with three times the random moves, found a lower state in HSE06 for 5 of them, by 0.2 to 0.5 eV, and at 7 of 183 stable charges.", "definitions": "The two parts are nearest neighbours of their kinds of site, and an interstitial lies beside its partner or on an atom beside it. A binding energy is the separate parts' energy less the pair's, so it's positive where they attract. At a fixed charge the parts share it in the cheapest way that their counted states allow, which may leave a hole (h⁺) or an electron (e⁻) to the crystal. At a given Fermi level each has its own stable charge, and electrons come and go at that level. A neutral defect is the lowest of its neutral state and its charged ones with their carriers given to the crystal, at the band's edge or self-trapped. Each charge has the lowest sites, shape and spin that were found for it, so a level may join states on unlike sites. Levels are thermodynamic. Stable charges, structures and unlabelled values are HSE06's. A level at or just beyond an edge is of a localised state, and may lie inside the real gap, above all where HSE06's is too narrow. Another functional's values are for the same charges, from its own valence band, and may lie outside its own gap. They're left out where no such state was obtained in it, or its lowest isn't counted. A state isn't counted if a carrier has over 30% of its weight spread on the far half of the atoms, so shallow, hydrogen-like levels are missing, and such a donor or acceptor shows as charged across the gap. Nor is one in which the host breaks down at an extreme charge, by joining its anions with more holes than the parts bring or by further atoms leaving their sites, though most that have a milder charge's shape do count, as do most pairs with v_O at +2. Such states weren't searched in full. A state's energy is its cell's less the perfect cell's, with its electrons exchanged at the valence band's top and no reservoir for its atoms. Its nearest atoms are in Å from its middle. An atom's moment is the spin in its share of the cell, which can be a neighbour's dangling bond's. A small v is a vacancy.", "notes_with_values_in_HSE06_unless_they_name_another_method": ["Some of these results are doubtful; see the notes after them."], "band_gap_eV": {"HSE06": 3.65, "r2SCAN": 2.53}, "binding_energies": {"at_fixed_charge": [{"reaction": "F_O(+1) + Y_Ti(0) → F_O–Y_Ti(+1)", "binding_eV": {"HSE06": 0.4, "r2SCAN": 0.39, "r2SCAN_in_the_large_cell": 0.39}}, {"reaction": "F_O(+1) + Y_Ti(-1) → F_O–Y_Ti(0)", "binding_eV": {"HSE06": 0.5, "r2SCAN": 0.48, "r2SCAN_in_the_large_cell": 0.49}}], "by_fermi_level_in_HSE06": [{"fermi_level": "the host's own trapped hole's", "reaction": "F_O(+1) + Y_Ti(+1) + e⁻ → F_O–Y_Ti(+1)", "binding_eV": {"HSE06": 0.05}}, {"fermi_level": "mid-gap", "reaction": "F_O(+1) + Y_Ti(-1) → F_O–Y_Ti(0)", "binding_eV": {"HSE06": 0.5}}, {"fermi_level": "the conduction band's bottom", "reaction": "F_O(+1) + Y_Ti(-1) → F_O–Y_Ti(0)", "binding_eV": {"HSE06": 0.5}}], "between_neutral_defects_in_HSE06": {"binding_eV": {"HSE06": 3.21}, "with_their_carriers_in_the_crystal": ["F_O(+1)"]}, "further_apart_in_r2SCAN": {"charge": 0, "about": "Some pairings beyond nearest neighbours, on the nearest pair's kinds of site, each relaxed once at its spin, with no search. A negative energy means that it's bound more strongly.", "pairings": [{"sites_apart_Å": 3.87, "energy_above_the_nearest_pair_eV": {"r2SCAN": 0.46}}, {"sites_apart_Å": 3.87, "energy_above_the_nearest_pair_eV": {"r2SCAN": 0.47}}, {"sites_apart_Å": 4.24, "energy_above_the_nearest_pair_eV": {"r2SCAN": 0.44}}, {"sites_apart_Å": 4.27, "energy_above_the_nearest_pair_eV": {"r2SCAN": 0.13}}, {"sites_apart_Å": 4.27, "energy_above_the_nearest_pair_eV": {"r2SCAN": 0.14}}, {"sites_apart_Å": 4.27, "energy_above_the_nearest_pair_eV": {"r2SCAN": 0.44}}]}}, "stable_charges_in_HSE06": [1, 0], "charge_transition_levels": [{"transition": "(+1/0)", "above_valence_band_eV": {"HSE06": 0.84, "r2SCAN": 0.16, "r2SCAN_in_the_large_cell": 0.17}, "below_conduction_band_in_HSE06_eV": 2.8}], "parts_alone": {"F_O": {"stable_charges_in_HSE06": [1], "charge_transition_levels": []}, "Y_Ti": {"stable_charges_in_HSE06": [1, 0, -1], "charge_transition_levels": [{"transition": "(+1/0)", "above_valence_band_eV": {"HSE06": 0.85, "r2SCAN": 0.18, "r2SCAN_in_the_large_cell": 0.17}, "below_conduction_band_in_HSE06_eV": 2.79}, {"transition": "(0/-1)", "above_valence_band_eV": {"HSE06": 0.94, "r2SCAN": 0.26, "r2SCAN_in_the_large_cell": 0.27}, "below_conduction_band_in_HSE06_eV": 2.7}]}}, "states": [{"method": "HSE06", "charge": 1, "stable_for_fermi_levels_eV": [0.0, 0.84], "net_spin_μB": 1, "structure": "One F lies on a 3-fold site of O, with 2 Ti at 2.17 to 2.18 Å, 1 Y at 2.22 Å and 6 O at 2.63 to 2.75 Å. One Y lies on a 6-fold site of Ti, with 5 O at 2.14 to 2.33 Å and 1 F at 2.22 Å. Those two atoms are 2.22 Å apart. Its largest moments, in μB, are 0.89 on O.", "energy_eV": {"HSE06": -1594.785}, "of_which_Kumagai_Oba_correction_eV": 0.092, "nearest_atoms": ["F 0.00 0.00 -1.11", "Y 0.00 0.00 1.11", "O 0.01 -2.06 0.53", "O 2.06 -0.01 1.70", "O 0.01 2.07 0.54", "O -2.06 -0.01 1.69", "Ti 0.00 -2.15 -1.37", "Ti -0.01 2.17 -1.36", "O 0.00 0.00 3.44"], "next_state_found": {"method": "HSE06", "higher_by_eV": {"HSE06": 0.36}, "net_spin_μB": 1, "structure": "One F lies 0.31 Å from a 3-fold site of O, with 2 Ti at 2.18 to 2.20 Å, 1 Y at 2.24 Å and 6 O at 2.67 to 2.75 Å. One Y lies on a 6-fold site of Ti, with 5 O at 2.12 to 2.22 Å and 1 F at 2.24 Å. Those two atoms are 2.24 Å apart. Its largest moments, in μB, are 0.85 on O."}}, {"method": "HSE06", "charge": 0, "stable_for_fermi_levels_eV": [0.84, 3.65], "net_spin_μB": 0, "structure": "One F lies on a 3-fold site of O, with 2 Ti at 2.17 to 2.19 Å, 1 Y at 2.23 Å and 6 O at 2.66 to 2.74 Å. One Y lies on a 6-fold site of Ti, with 5 O at 2.13 to 2.23 Å and 1 F at 2.23 Å. Those two atoms are 2.23 Å apart.", "energy_eV": {"HSE06": -1593.942}, "of_which_Kumagai_Oba_correction_eV": 0, "nearest_atoms": ["F 0.00 0.00 -1.11", "Y 0.00 0.00 1.11", "O 2.04 -0.01 1.71", "O -2.04 -0.01 1.71", "O 0.00 2.08 0.56", "O 0.01 -2.07 0.56", "Ti 0.00 -2.16 -1.34", "Ti 0.00 2.17 -1.33", "O 0.00 0.00 3.34"]}], "search": {"charges_tried": [-2, -1, 0, 1, 2], "r2SCAN_relaxations_in_the_small_cell": 189, "r2SCAN_relaxations_in_the_main_cell": 11, "HSE06_relaxations": 14}, "host_crystal": {"lattice": "relaxed in r²SCAN", "primitive_cell_Å": ["-3.7778 0.0000 0.0000", "0.0000 -3.7778 0.0000", "1.8889 1.8889 4.7916"], "atoms_Å": ["Ti 0.0000 -0.9445 1.1979", "Ti -1.8889 -0.9445 3.5937", "O 0.0000 -2.8334 0.7885", "O -1.8889 0.9445 4.0031", "O 0.0000 -0.9445 3.1843", "O -1.8889 -0.9445 1.6073"], "static_permittivity_in_r2SCAN_xx_yy_zz": [57.0, 57.0, 27.0], "supercells": {"small": {"atoms": 72, "nearest_image_Å": 9.6}, "main": {"atoms": 162, "nearest_image_Å": 12.8, "matrix": [[2, -1, 2], [1, -2, -2], [4, 1, 1]], "k_point": [0.23, -0.23, -0.208]}, "large": {"atoms": 324, "nearest_image_Å": 16.5}}}, "notes_on_the_results": {"notes_with_values_in_HSE06_unless_they_name_another_method": ["F_O–Y_Ti(+2) has a state in which atoms of the host have joined or left their sites to take the further holes, which isn't counted. It would lie under the less positive charges for a Fermi level below 1.04 eV.", "Y_Ti(+1) has a state in which atoms of the host have joined or left their sites to take the further holes, which isn't counted. It would lie under the less positive charges for a Fermi level below 1.15 eV. The state that is given lies 0.50 eV above it.", "Y_Ti(+2) has a state in which atoms of the host have joined or left their sites to take the further holes, which isn't counted. It would lie under the less positive charges for a Fermi level below 1.11 eV.", "In HSE06 the host traps a hole by itself, 0.51 eV from the band's edge, so a further one that a defect holds no more than 0.05 eV deeper isn't counted."]}, "run_times": ["search of many r²SCAN relaxations, four at a time, in the small cell, 8 runs (72 atoms): 325 to 1,133 s each on 16 vCPUs (AMD EPYC).", "r²SCAN relaxation, in the main cell, 18 runs: 55 to 372 s each on 8 vCPUs (AMD EPYC).", "HSE06 band edges, in the primitive cell (6 atoms): 9 s on 32 vCPUs (AMD EPYC).", "r²SCAN band edges, in the primitive cell, 2 runs (6 atoms): 6 to 23 s each on 32 vCPUs (AMD EPYC).", "HSE06 relaxation, in the main cell, 15 runs: 6 to 36 s each on one H100.", "r²SCAN relaxation, in the large cell, 4 runs: 5 to 15 s each on one H100."]}